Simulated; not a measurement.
{"formula": "LaAuGe", "space_group": "P-6m2", "property": "plasma frequency and Fermi velocity", "method": {"name": "r²SCAN", "program": "The DFT code and BoltzTraP2 26.3.1", "known_error": "In our tests on 28 metals, its plasma frequencies missed the measured ones by 13% in the median and were mostly too high, most of all in the magnets Fe and FeSn, at 1.7 and 2.6 times the measured."}, "notes": ["BoltzTraP2 interpolated the bands from 243 irreducible k-points. The sums over the Fermi surface are at 300 K, without spin–orbit coupling. The plasma frequency is Drude's, unscreened. All electrons are taken to have one mean free path λ, which isn't calculated. Correlations that make electrons heavier are left out."], "caution": "The crystal's structure or ground state is in some doubt; see the notes after the results.", "structure": {"cell": {"a": 4.435, "c": 4.251}, "sites": [["La", "1a", 0, 0, 0], ["Au", "1d", "1/3", "2/3", 0.5], ["Ge", "1f", "2/3", "1/3", 0.5]], "relaxed_in": "r²SCAN", "starting_structure": "a guess, made by putting other elements into another crystal's structure, and relaxing or resizing it with learned potentials"}, "values": {"plasma_frequency_eV": 2.93, "rms_fermi_velocity_1e5_m_per_s": 3.45, "resistivity_times_mean_free_path_1e-16_ohm_m2": 25.0, "lowest_plasma_frequency_eV": 2.58, "highest_plasma_frequency_eV": 3.1, "resistivity_times_mean_free_path_along_best_axis_1e-16_ohm_m2": 20.4, "resistivity_times_mean_free_path_along_worst_axis_1e-16_ohm_m2": 28.2}, "ground_state": {"method": "r²SCAN", "program": "dft", "energy_above_hull_meV_per_atom": 29, "magnetic_order": "none"}, "notes_on_the_results": {"notes": ["The plasma frequency is 3.10 eV in the ab plane and 2.58 along c, with a root mean square of 2.93. On their own k-mesh, these sums have 0.67 states per eV and atom at the Fermi level.", "The resistivity times λ is 28.2 × 10⁻¹⁶ Ω m² in the ab plane and 20.4 along c, with a harmonic mean of 25.0.", "The remaining notes are on the crystal's structure and ground state.", "The crystal lies 29 meV per atom above another structure of this formula, a measured one (COD 1510164) in space group P6_3mc."]}, "run_times": {"this_property": ["r²SCAN single point with band energies, 3 runs (3 atoms, 9×9×9 k-mesh): from 10 s (bands at 96 k-points) to 17 s (bands at 320 k-points) on 4 vCPUs (Intel Xeon), summing to 39 s.", "BoltzTraP2, band interpolation and Boltzmann transport, 2 runs (3 atoms, 4 bands): 9 s (96 irreducible k-points) and 11 s (243 irreducible k-points) on 4 vCPUs (Intel Xeon).", "Together these used 3.9 vCPU-minutes."]}}